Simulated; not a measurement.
{"formula": "C13H10F3N3O2", "space_group": "P-1", "property": "spin–orbit splittings at the band edges", "method": {"name": "r²SCAN with spin–orbit coupling", "program": "dft", "known_error": "In our tests on 11 semiconductors with no atom heavier than tellurium, r²SCAN's split-off energies were typically 5% under the measured ones (in Carrier and Wei, arXiv:cond-mat/0403409), while its gaps are usually too narrow, and its spin splittings have had only one test against measurement (Sakano et al., arXiv:1205.3005)."}, "notes": ["The bands, and so the gap, were made self-consistent with spin–orbit coupling, with no atom moved.", "The crystal has an inversion, which with time reversal keeps every level twofold, so no band's spins are split.", "Coordinates of k are in the reciprocal axes of the conventional cell.", "The remaining notes are on the crystal's structure and ground state.", "In a crystal of molecules, the gap in r²SCAN+rVV10 was typically 35 to 45% narrower than by G₀W₀ in our tests."], "values": {"r²SCAN_gap_without_the_coupling_eV": 2.52, "r²SCAN_gap_with_the_coupling_eV": 2.52, "valence_top_at": "near k = (0.48, 0, 0.58)", "conduction_bottom_at": "zone-boundary point k = (0.5, 0.5, 0.5)", "valence_spin_splitting_meV": 0, "valence_spin_splitting_coefficient_α_eV_Å": 0, "conduction_spin_splitting_meV": 0, "conduction_spin_splitting_coefficient_α_eV_Å": 0}, "structure": {"cell": {"a": 4.948, "b": 6.144, "c": 20.158, "alpha": 84.24, "beta": 84.18, "gamma": 77.35}, "sites": [["C", "2i", 0.0237, 0.1575, 0.0708], ["C", "2i", 0.0845, 0.4476, 0.1352], ["C", "2i", 0.0907, 0.2593, 0.5903], ["C", "2i", 0.1151, 0.3202, 0.3694], ["C", "2i", 0.1191, 0.5504, 0.6592], ["C", "2i", 0.1384, 0.4142, 0.8956], ["C", "2i", 0.1457, 0.6075, 0.4361], ["C", "2i", 0.1675, 0.2277, 0.1175], ["C", "2i", 0.2216, 0.3354, 0.6373], ["C", "2i", 0.2217, 0.5454, 0.1839], ["C", "2i", 0.25, 0.3938, 0.4168], ["C", "2i", 0.2517, 0.6375, 0.7086], ["C", "2i", 0.2708, 0.501, 0.9409], ["H", "2i", 0.0888, -0.0118, 0.0553], ["H", "2i", 0.2085, 0.2414, 0.8842], ["H", "2i", 0.1827, 0.8135, 0.7181], ["H", "2i", 0.1898, 0.1207, 0.7895], ["H", "2i", 0.34, 0.1103, 0.1385], ["H", "2i", 0.4046, 0.2293, 0.6573], ["H", "2i", 0.4325, 0.2889, 0.4372], ["H", "2i", 0.4461, 0.3953, 0.9649], ["H", "2i", 0.4835, 0.2342, 0.2119], ["H", "2i", 0.51, 0.8378, 0.229], ["O", "2i", 0.1557, 0.7467, 0.1933], ["O", "2i", 0.3832, 0.0453, 0.7791], ["N", "2i", 0.1932, 0.7119, 0.958], ["N", "2i", 0.4239, 0.4046, 0.2173], ["N", "2i", 0.4505, 0.5061, 0.7387], ["F", "2i", 0.1901, 0.0561, 0.568], ["F", "2i", 0.2221, 0.1151, 0.3486], ["F", "2i", 0.2695, 0.6903, 0.4807]], "relaxed_in": "r²SCAN+rVV10", "starting_structure": "a measured one from the Crystallography Open Database"}, "ground_state": {"method": "r²SCAN+rVV10", "program": "dft", "energy_above_hull_meV_per_atom": 330, "magnetic_order": "none"}, "notes_on_the_results": {"notes": ["Without the coupling, neither edge is a threefold level that lies clear of the other bands, so no split-off energy is given.", "The remaining notes are on the crystal's structure and ground state.", "Its volume ends 9% smaller than in the measured structure from which it began. The calculation leaves out thermal and zero-point expansion."]}, "run_times": {"this_property": ["r²SCAN single point, 2 runs (62 atoms): 13 s (70 k-points) and 21 s (20 k-points) on 16 vCPUs.", "r²SCAN single point with band energies, 2 runs (62 atoms, 20 k-points): 9 s (bands at 37 k-points) and 28 s (bands at 78 k-points) on 16 vCPUs.", "r²SCAN+SOC single point with band energies (62 atoms, 20 k-points, with a search for the band edges over many further k-points): 18 s on 16 vCPUs (AMD EPYC).", "Together these used 24 vCPU-minutes."]}}